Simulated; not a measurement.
{"formula": "Ca2Ni3IrP4", "space_group": "P-4m2", "property": "magnetic ground state among collinear orders", "method": {"name": "r²SCAN", "program": "dft", "known_error": "On metals of V to Ni other than oxides and halides in our tests, it told rightly whether a magnet has a net moment or is an antiferromagnet in 82 of 96, made strong magnets' net moments 14% too large on average, and gave moments to 13 of 22 that have no magnetic order. Its competing phases and elements may have used any of our builds. Put on one zero, their energies agreed within 0.13 meV per atom in nine of ten, but about one magnetic run in fifty ended in another state."}, "notes": ["The moments are spins alone, and a site's is that within a sphere whose radius is about 0.4 of its atom's shortest bond.", "A label such as Ni1 counts that element's sites, in the structure's order.", "The values with spin–orbit coupling rest on a further run, with no atom moved and the spins started along c. All the others leave it out.", "Plain r²SCAN's moments in the antiferromagnetic metals that we tested were about right where the measured ones are large, but 1 to 2 μB too high where those are about 2 μB or less. Plain r²SCAN also gives moments, small or large, to many metals that have no magnetic order."], "caution": "Some of these results are doubtful; see the notes after them.", "values": {"magnetic_order": "antiferromagnetic", "kind_of_order_is_decided_in_this_method": false, "net_moment_μB_per_formula_unit": 0.0, "site_moments_μB": {"Ni1": [0.49, -0.49]}, "with_spin_orbit": {"sizes_of_spin_moments_μB": {"Ni": {"from": 0.0, "to": 0.45}}}, "without_it_on_the_same_k_points": {"sizes_of_spin_moments_μB": {"Ni": {"from": 0.0, "to": 0.47}}}, "list_of_orders": [{"order": "the ground state's order (spins opposed in all of the Ni1–Ni1 pairs at 3.96 Å and all at 9.37 Å)", "energy_meV_per_magnetic_atom": -2.6}, {"order": "spins opposed in all of the Ni1–Ni1 pairs at 3.96 Å and none at 9.37 Å", "energy_meV_per_magnetic_atom": -0.1}, {"order": "parallel spins (0.2 μB on Ir)", "energy_meV_per_magnetic_atom": 0}, {"order": "spins opposed in none of the Ni1–Ni1 pairs at 3.96 Å and all at 9.37 Å (0.2 μB on Ir)", "energy_meV_per_magnetic_atom": 0.7}]}, "structure": {"cell": {"a": 3.959, "c": 9.374}, "sites": [["Ca", "2g", 0, 0.5, 0.2608], ["Ni", "1a", 0, 0, 0], ["Ni", "2g", 0, 0.5, 0.6162], ["Ir", "1b", 0.5, 0.5, 0], ["P", "1c", 0.5, 0.5, 0.5], ["P", "1d", 0, 0, 0.5], ["P", "2g", 0, 0.5, 0.8584]], "relaxed_in": "r²SCAN", "starting_structure": "a calculated one from the Alexandria database"}, "ground_state": {"method": "r²SCAN", "program": "dft", "energy_above_hull_meV_per_atom": 73}, "notes_on_the_results": {"notes": ["By their coarse meshes of k-points, the list's energies can be several meV off.", "The magnetic order is undecided, since the lowest states are too close to rank with confidence. One of them has a net moment of 0.7 μB per formula unit, and the values are for another. Spins are opposed in all of the Ni1–Ni1 pairs at 3.96 Å and in none at 5.60 Å. The spins form alternating (111) layers, 2.7 Å apart.", "This is the lowest state found from ten collinear starts. The list's distances and energies, per magnetic atom, are from rougher runs with fewer k-points, on the structure relaxed from parallel spins. With the full k-points, and relaxed only where that promised a gain, this state lies 2.6 meV per magnetic atom below parallel spins. Relaxing this order promised next to no gain, so its structure is the one to which the parallel start relaxed. The list leaves out the state without moments, which lies at +36. The atoms that count as magnetic here are 1/3 of the Ni."]}}